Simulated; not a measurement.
{"material": "Ti₂AlC on AlN(0001)", "family": "contacts to nitride semiconductors", "design": {"semiconductor": "AlN", "face": "(0001)", "contact": "Ti2AlC"}, "name": "Ti₂AlC on AlN(0001)", "semiconductor": "AlN", "semiconductor_face": "(0001)", "contact": "Ti2AlC", "contact_structure": "MAX phase", "contact_space_group": "P6_3/mmc", "spin": "none, so any magnetic order is left out", "terminating_element": null, "segregated_element": null, "method": "Periodic cells of alternating semiconductor and contact, each with two interfaces and its own orientation of the contact, which takes the strain. The learned potential PET-MAD chose each cell's endings and arrangement. Our DFT code then relaxed all but the semiconductor's middle in r²SCAN (PAW, 480 eV). A barrier joins r²SCAN's Fermi level to the bulk's HSE06 band edges through the electrostatic potential in that middle, with spin–orbit coupling in the valence edge. It is the named face's, and the interface energy is the mean of that face's and the opposite one's. The interface energy is against the bulk semiconductor and the strained contact, whose strain energy is the learned potential's, at the chemical potentials given, which are in the middle of any range that is left free, and against the pure element for any added atoms. That with no reservoir has each cell at the potentials that favour it least, of those that the two crystals allow. A relaxation has settled once its forces are under 0.12 eV/Å and the next step promises under 0.03 eV, or once they are under 0.35 eV/Å and two steps have gained under 0.03 eV.", "check_against_measurements": {"summary": "This method failed its comparison with measurements on such contacts. Against published electron barriers of 13 contacts on GaN and AlN, it was 1.16 eV off (root mean square), though studies of n-type and p-type layers differ by more than that among themselves. Within one study, the difference between two contacts was 1.00 eV off, which is worse than the 0.42 eV of predicting none. AlGaN₂, BN, most compounds and interface energies are unchecked. That comparison came before the search was made to favour stoichiometric faces, and a rerun of most of its cases was still worse than predicting none. The calculated gaps of GaN and AlN are 3.15 and 5.61 eV, against a measured 3.43 (Liu et al., MRS Proceedings) and 6.02 (Physical Review B 82, 075208, 2010). So these values are this method's, and aren't known to be a real contact's.", "properties": {}}, "notes": ["on this polar face the barrier is rough, as the potential's slope in the semiconductor's middle is followed in a straight line to the face", "every interface is clean and at 0 K; the search lets the outer 3 to 4 Å of each crystal mix, which for a reactive metal can take up most or all of the contact, as that may be only 11 Å thick", "the search is short and can miss the lowest arrangement, and the barriers have no image lowering or band bending", "the k-mesh is shifted to leave out the zone's centre, so states at a band's very edge aren't sampled; a negative barrier means that the Fermi level lies in the band, and its size is rough", "VASP supplied the band edges' small steps from the k-mesh to the true extrema, and the spin–orbit shift", "in choosing the cells, any more or less N than a stoichiometric face has was priced at whichever end of the semiconductor's range of chemical potentials favours it least", "the search could add or remove outer atoms, so the element that meets the contact needn't be the one that usually ends this face"], "caution": "Some of these results are doubtful; see the notes after them.", "electron_barrier_eV": 3.16, "hole_barrier_eV": 2.45, "hse06_band_gap_eV": 5.61, "interface_energy_J_per_m2": -0.1, "interface_energy_with_no_reservoir_J_per_m2": 1.46, "values_are": "means over the cells", "cells_without_a_result": 0, "barrier_standard_error_eV": 0.27, "barrier_standard_error_is": "from the 0.27 eV by which such a contact's cells usually scatter", "chemical_potentials_against_the_elements_eV": {"Al": -1.63, "N": -1.63, "Ti": -0.42, "C": -0.84}, "cells": [{"contact_face": "(0001)", "contact_strains_percent": [1.7, 1.7], "area_angstrom2": 25.1, "formula": "C12Al36N27Ti24", "electron_barrier_eV": 3.16, "hole_barrier_eV": 2.45, "interface_energy_J_per_m2": -0.1, "rough_electron_barrier_at_the_opposite_face_eV": 0.29, "k_mesh": [6, 6, 1], "largest_force_eV_per_angstrom": 0.061, "relaxation_settled": true, "thickest_mixed_layer_angstrom": 0.0, "contact_atoms": 45, "contact_atoms_over_3.6_angstrom_from_the_semiconductors": 36, "structure_from_the_learned_potential": {"lattice_angstrom": [[0.0, 5.38, 0.0], [-4.659, -2.69, 0.0], [-0.008, 1.789, 47.049]], "species": ["Ti", "Ti", "Ti", "C", "C", "C", "Ti", "Ti", "Ti", "N", "N", "N", "Al", "Al", "Al", "N", "N", "N", "Al", "Al", "Al", "N", "N", "N", "Al", "Al", "Al", "N", "N", "N", "Al", "Al", "Al", "N", "N", "N", "Al", "Al", "Al", "N", "N", "N", "Al", "Al", "Al", "N", "N", "N", "Al", "Al", "Al", "N", "N", "N", "Al", "Al", "Al", "N", "N", "N", "Al", "Al", "Al", "Ti", "Ti", "Ti", "C", "C", "C", "Ti", "Ti", "Ti", "Al", "Al", "Al", "Ti", "Ti", "Ti", "C", "C", "C", "Ti", "Ti", "Ti", "Al", "Al", "Al", "Ti", "Ti", "Ti", "C", "C", "C", "Ti", "Ti", "Ti", "Al", "Al", "Al"], "cartesian_positions_angstrom": [[-1.555, 2.686, -14.233], [-0.002, -0.003, -14.233], [-3.108, -0.003, -14.233], [-1.554, -0.9, -13.108], [-0.001, 1.79, -13.108], [-3.107, 1.79, -13.108], [0.0, 3.583, -11.981], [-1.553, 0.894, -11.981], [-3.106, -1.796, -11.981], [-4.657, 2.689, -10.37], [-1.551, 2.688, -10.37], [-3.104, -0.001, -10.37], [-1.551, -0.898, -9.65], [-4.657, -0.898, -9.65], [-3.104, 1.792, -9.65], [-1.553, -0.897, -7.803], [0.0, 1.793, -7.803], [-3.106, 1.793, -7.803], [-0.0, -0.001, -7.158], [-1.554, 2.689, -7.158], [-3.106, -0.001, -7.158], [-3.106, -0.001, -5.291], [-0.0, -0.001, -5.291], [-1.553, 2.689, -5.291], [-0.0, 1.793, -4.661], [-1.553, 4.482, -4.661], [-3.106, 1.793, -4.661], [0.0, 1.793, -2.781], [-1.553, 4.483, -2.781], [-3.106, 1.793, -2.781], [-3.106, 0.0, -2.193], [0.0, 0.0, -2.193], [-1.553, 2.69, -2.193], [-3.106, 0.0, -0.294], [0.0, 0.0, -0.294], [-1.553, 2.69, -0.294], [0.0, 1.793, 0.294], [-1.553, 4.483, 0.294], [-3.106, 1.793, 0.294], [0.0, 1.793, 2.193], [-1.553, 4.483, 2.193], [-3.106, 1.793, 2.193], [-3.106, 0.0, 2.781], [0.0, 0.0, 2.781], [-1.553, 2.69, 2.781], [-3.106, 0.0, 4.692], [-0.0, 0.0, 4.692], [-1.553, 2.69, 4.692], [0.0, 1.794, 5.259], [-1.553, 4.483, 5.259], [-3.106, 1.794, 5.259], [-3.105, 1.794, 7.178], [0.0, 1.794, 7.178], [-1.552, -0.895, 7.178], [0.0, 0.001, 7.731], [-3.106, 0.001, 7.731], [-1.553, 2.691, 7.731], [-0.001, 0.0, 9.659], [-3.107, 0.0, 9.659], [-1.554, 2.69, 9.659], [-1.554, -0.896, 10.216], [-3.107, 1.794, 10.216], [-0.001, 1.794, 10.216], [-4.658, 2.689, 12.397], [-3.104, -0.0, 12.397], [-1.552, 2.689, 12.397], [-3.104, 3.585, 13.582], [-4.657, 0.895, 13.582], [-1.551, 0.895, 13.582], [-3.104, 1.792, 14.686], [-1.551, 4.482, 14.686], [-4.657, -0.898, 14.686], [-3.107, 0.0, 16.964], [-0.001, 0.0, 16.964], [-1.554, 2.69, 16.964], [-0.004, 1.79, 19.222], [-1.556, -0.9, 19.222], [-3.109, 1.79, 19.222], [-0.004, 3.584, 20.358], [-1.556, 0.894, 20.358], [-3.109, -1.796, 20.358], [-3.11, -0.003, 21.492], [-0.004, -0.003, 21.492], [-1.557, 2.686, 21.492], [-0.005, 1.791, 23.755], [-1.558, -0.899, 23.755], [-3.111, 1.791, 23.755], [-3.109, -0.006, 26.014], [-4.662, 2.684, 26.014], [-1.556, 2.684, 26.014], [-4.662, 0.89, 27.148], [-1.556, 0.89, 27.148], [-3.109, 3.579, 27.148], [-4.662, -0.903, 28.283], [-1.556, 4.476, 28.283], [-3.109, 1.786, 28.283], [-3.112, -0.005, 30.545], [-0.006, -0.005, 30.545], [-1.559, 2.685, 30.545]]}, "structure_relaxed_in_r2scan": {"lattice_angstrom": [[0.0, 5.38, 0.0], [-4.659, -2.69, 0.0], [-0.0, 1.788, 47.115]], "species": ["Ti", "Ti", "Ti", "C", "C", "C", "Ti", "Ti", "Ti", "N", "N", "N", "Al", "Al", "Al", "N", "N", "N", "Al", "Al", "Al", "N", "N", "N", "Al", "Al", "Al", "N", "N", "N", "Al", "Al", "Al", "N", "N", "N", "Al", "Al", "Al", "N", "N", "N", "Al", "Al", "Al", "N", "N", "N", "Al", "Al", "Al", "N", "N", "N", "Al", "Al", "Al", "N", "N", "N", "Al", "Al", "Al", "Ti", "Ti", "Ti", "C", "C", "C", "Ti", "Ti", "Ti", "Al", "Al", "Al", "Ti", "Ti", "Ti", "C", "C", "C", "Ti", "Ti", "Ti", "Al", "Al", "Al", "Ti", "Ti", "Ti", "C", "C", "C", "Ti", "Ti", "Ti", "Al", "Al", "Al"], "cartesian_positions_angstrom": [[-1.555, 2.69, -14.197], [-0.002, 0.001, -14.197], [-3.108, 0.001, -14.197], [-1.552, -0.897, -13.073], [0.001, 1.792, -13.073], [-3.105, 1.792, -13.073], [0.001, 3.586, -11.973], [-1.552, 0.896, -11.973], [-3.105, -1.794, -11.973], [-4.658, 2.69, -10.303], [-1.553, 2.69, -10.303], [-3.106, -0.0, -10.303], [-1.552, -0.897, -9.659], [-4.658, -0.897, -9.659], [-3.105, 1.793, -9.659], [-1.553, -0.897, -7.773], [0.0, 1.793, -7.773], [-3.106, 1.793, -7.773], [-0.0, -0.0, -7.169], [-1.553, 2.69, -7.169], [-3.106, -0.0, -7.169], [-3.106, -0.0, -5.279], [0.0, -0.0, -5.279], [-1.553, 2.69, -5.279], [-0.0, 1.793, -4.672], [-1.553, 4.483, -4.672], [-3.106, 1.793, -4.672], [0.0, 1.793, -2.781], [-1.553, 4.483, -2.781], [-3.106, 1.793, -2.781], [-3.106, 0.0, -2.193], [0.0, 0.0, -2.193], [-1.553, 2.69, -2.193], [-3.106, 0.0, -0.294], [0.0, 0.0, -0.294], [-1.553, 2.69, -0.294], [0.0, 1.793, 0.294], [-1.553, 4.483, 0.294], [-3.106, 1.793, 0.294], [0.0, 1.793, 2.193], [-1.553, 4.483, 2.193], [-3.106, 1.793, 2.193], [-3.106, 0.0, 2.781], [0.0, 0.0, 2.781], [-1.553, 2.69, 2.781], [-3.107, -0.0, 4.667], [-0.001, -0.0, 4.667], [-1.554, 2.69, 4.667], [-0.001, 1.793, 5.272], [-1.554, 4.483, 5.272], [-3.107, 1.793, 5.272], [-3.107, 1.793, 7.159], [-0.001, 1.793, 7.159], [-1.554, -0.897, 7.159], [-0.001, -0.0, 7.764], [-3.107, -0.0, 7.764], [-1.554, 2.69, 7.764], [-0.002, -0.0, 9.651], [-3.108, -0.0, 9.651], [-1.555, 2.69, 9.651], [-1.555, -0.897, 10.277], [-3.108, 1.793, 10.277], [-0.002, 1.793, 10.277], [-4.66, 2.688, 12.545], [-3.106, -0.002, 12.545], [-1.554, 2.688, 12.545], [-3.107, 3.585, 13.717], [-4.66, 0.895, 13.717], [-1.554, 0.895, 13.717], [-3.106, 1.791, 14.834], [-1.553, 4.481, 14.834], [-4.659, -0.899, 14.834], [-3.11, -0.0, 17.097], [-0.004, -0.0, 17.097], [-1.557, 2.689, 17.097], [-0.001, 1.79, 19.35], [-1.554, -0.899, 19.35], [-3.107, 1.79, 19.35], [-0.001, 3.584, 20.484], [-1.554, 0.894, 20.484], [-3.107, -1.796, 20.484], [-3.108, -0.003, 21.618], [-0.002, -0.003, 21.618], [-1.555, 2.687, 21.618], [0.002, 1.788, 23.872], [-1.551, -0.902, 23.872], [-3.104, 1.788, 23.872], [-3.107, -0.004, 26.134], [-4.66, 2.686, 26.134], [-1.554, 2.686, 26.134], [-4.661, 0.893, 27.265], [-1.555, 0.893, 27.265], [-3.108, 3.582, 27.265], [-4.66, -0.901, 28.402], [-1.554, 4.478, 28.402], [-3.106, 1.789, 28.402], [-3.111, -0.002, 30.657], [-0.005, -0.002, 30.657], [-1.558, 2.687, 30.657]]}}], "notes_on_the_results": {"notes": ["a negative interface energy may mean that the two crystals gain by reacting, or may come from where a free chemical potential was put in its range. The barrier is that of the arrangements found, and another search could give a different one", "the search could add or remove atoms at the chemical potentials given, as if from a reservoir, and the interface energy includes what that gained; had the two crystals been their only source, with pure elements left over, the same cells would give 1.46 J/m², or less if those elements reacted in turn"]}, "run_times": ["structure search with the learned potential PET-MAD, 2 runs (99 to 203 atoms): 549 to 1,427 s each on 16 vCPUs (AMD EPYC).", "r²SCAN relaxation in our DFT code (99 atoms): 163 s on 16 vCPUs (AMD EPYC).", "r²SCAN single point in our DFT code (99 atoms): 190 s on 16 vCPUs (AMD EPYC)."]}